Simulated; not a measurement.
{"material": "amorphous SiO₂/largely crystalline HfO₂ with an oxide layer of 50% Mg and 50% Sc, at 10.9×10¹⁴ cations/cm²", "family": "thinner and thicker dipole layers between amorphous silica and largely crystalline hafnia", "design": {"dopant": "Sc", "codopant": "Mg", "share": 50, "cations": 12}, "added_cations_1e14_per_cm2": {"Mg": 5.44, "Sc": 5.44}, "method": "Learned potentials made this structure. NEP89 quenched the two films, and PET-MAD relaxed them, and then, with every mass set to 25 u, melted the middle of the stack at 5000 K, held it at 3200 K for 4.5 ps, cooled it to 1400 K in 9 ps and then to 100 K, and relaxed it. r²SCAN at 500 eV (PAW, Γ point, dipole correction) then relaxed it for up to 12 steps, towards 0.12 eV/Å. Atoms tagged 0 stayed where the potentials put them, and those tagged 2 moved as one body. The undoped stacks' and crystalline oxides' values were calculated beforehand in the DFT code, with the same PAW files. A threshold shift is the vacuum step of a blank, which is the same stack with a layer of HfO₂, less this stack's. The blank's layer has as many cations as this one. What HSE06 adds to the blank is taken from a blank with eight. No cell was tested for whether bonds still join the silica to the hafnia.", "check_against_measurements": "At this dose the method failed its check. With La, Al and Y, mean shifts from the blank were 0.37 V off, where predicting no shift gives 0.29, though the three came out in the measured order. From the stack with no layer, which wasn't the check's zero, they were 0.20 V off. The measured values were interpolated or scaled from other doses, and the other elements and quantities are unchecked at this one. Measured with Mg alone, in other stacks: −0.2 V (Ritzenthaler et al., ICICDT 2015) and −0.5 V (Sato et al., VLSI Symposium 2008), both at unknown doses. Measured with Sc alone, in other stacks: −0.05 V for a whole film of its oxide, with fixed charge taken out (Adachi et al., ECS Transactions 11(4), 157, 2007).", "limits": "There is no silicon channel, gate metal or fixed charge, and the layer was put at the interface by hand. The potentials have no explicit long-range electrostatics. PET-MAD's energies favour large dipoles more than r²SCAN's do, so it probably exaggerates differences between layers. The slab's free faces can set its gap. The melt's height is fixed by an assumed volume for each oxide, which the added thickness mostly repeats.", "note": "This is one small glass. Its step scatters from glass to glass by 0.6 to 1.2 V, depending on the layer, so only the mean of many is a prediction. A state's shares are as the DFT code divides it among the atoms, and another division would give other shares.", "zero_of_the_shifts": "The blank only adds HfO₂ to HfO₂, which should shift nothing, yet its vacuum step lies 0.41 ± 0.05 V from that of the stack with no layer, for an unknown cause. So the zero of these shifts is unsure by about that much, and those from the blank were mostly more negative than the measured ones.", "threshold_shift_of_all_cells_V": {"mean": -0.558, "standard_error": 0.078, "cells": 127, "mean_from_the_stack_with_no_layer": -0.146}, "r2SCAN": {"vacuum_step_hafnia_less_silica_eV": -1.263, "slab_gap_eV": 4.515, "highest_filled_state_shares": {"O": 0.95, "Si": 0.0, "Hf": 0.04, "Sc": 0.0, "Mg": 0.0}, "lowest_empty_state_shares": {"O": 0.48, "Si": 0.01, "Hf": 0.4, "Sc": 0.04, "Mg": 0.07}, "threshold_shift_V": -0.189, "largest_force_left_eV_per_angstrom": 0.116, "dopants": {"Mg": {"effective_coordination_number": 4.28, "oxygen_bond_angstrom": 2.026, "share_of_its_oxygens_on_Si": 0.45, "share_of_its_oxygens_on_Hf": 0.36}, "Sc": {"effective_coordination_number": 4.61, "oxygen_bond_angstrom": 2.05, "share_of_its_oxygens_on_Si": 0.55, "share_of_its_oxygens_on_Hf": 0.18}}, "Si_O_Si_bridges": 42, "oxygens_on_one_Si": 12, "O_O_bonds": 0}, "structure_from_the_learned_potentials": {"cell_angstrom": [10.5, 10.5, 29.0], "elements": "O Si O Si O O Si Si O Si O Si O O O O Si O O O O Si Si O O O Si O O O O O Si O O O O Si O O O O Si O O Si Si Si O O O Si O O Si O O O O O O Si Si O O O O O Si Si Si Si O O O O O Hf O Hf O Hf O O O O Hf O O O Hf O O O Hf Hf O O O O O Hf O O O Hf O O O O O Hf Hf Hf Hf Hf Hf O O Hf O O O O Hf Hf O Hf O O Hf O Hf O O O O Hf Hf Hf O O O O Sc O Mg O O Sc O Sc Mg O O O Mg O Mg Mg Mg O Sc O Sc Sc O O O O O", "tags": "110001111000001110101000011001101010100010010100000011001001111111111100121211121111221212211211111221221222122112122122212212122222111122121211111111111111111111111111111", "positions_angstrom": [[0.195, 0.051, 18.179], [6.792, 2.137, 11.043], [5.775, 4.204, 5.447], [0.482, 7.724, 6.09], [7.397, 4.171, 7.457], [2.756, 4.113, 9.969], [5.463, 10.032, 10.997], [2.224, 9.932, 14.859], [6.501, 3.441, 11.913], [7.151, 4.893, 6.01], [1.87, 5.605, 8.325], [2.647, 4.184, 8.336], [4.549, 8.046, 6.348], [10.038, 4.964, 7.322], [6.942, 2.531, 9.512], [7.594, 5.175, 9.971], [6.644, 6.468, 9.648], [0.224, 9.252, 5.546], [7.785, 7.605, 9.441], [6.677, 8.81, 7.461], [5.463, 1.209, 11.239], [1.114, 0.074, 5.998], [10.056, 5.0, 5.69], [2.691, 8.866, 8.251], [0.391, 0.531, 7.366], [2.944, 1.916, 12.992], [2.841, 5.467, 10.949], [0.072, 7.45, 7.666], [1.223, 1.496, 5.217], [10.161, 5.841, 9.812], [0.363, 1.396, 12.132], [8.544, 4.627, 5.186], [2.838, 8.529, 9.868], [0.797, 4.043, 5.21], [0.62, 3.162, 14.144], [3.434, 2.932, 5.501], [6.756, 9.915, 9.963], [5.918, 7.465, 6.979], [4.088, 4.281, 7.6], [10.306, 6.548, 5.208], [4.328, 7.266, 13.326], [8.363, 1.619, 7.552], [0.286, 5.98, 8.346], [9.61, 3.492, 10.822], [2.669, 10.062, 6.052], [6.547, 3.908, 13.459], [9.507, 0.617, 8.174], [7.537, 9.067, 8.806], [5.611, 6.534, 8.271], [2.092, 7.518, 6.038], [8.942, 9.605, 8.279], [4.738, 3.371, 6.404], [8.183, 1.458, 11.602], [9.923, 1.13, 9.673], [7.131, 2.637, 7.941], [1.788, 3.089, 7.464], [9.024, 5.6, 12.212], [5.706, 2.26, 7.174], [6.842, 6.506, 6.042], [6.226, 5.507, 13.41], [4.208, 9.379, 10.255], [9.668, 1.9, 11.061], [5.174, 6.241, 12.387], [5.939, 6.878, 11.079], [1.728, 5.706, 12.095], [3.131, 6.923, 10.204], [5.497, 9.725, 12.564], [1.581, 9.027, 10.685], [1.412, 1.958, 13.379], [9.068, 5.038, 10.709], [1.808, 2.898, 5.826], [3.081, 8.616, 6.686], [7.251, 8.136, 14.294], [1.999, 8.92, 23.81], [9.036, 7.888, 19.848], [5.5, 8.918, 23.806], [5.491, 5.341, 20.12], [0.236, 6.706, 19.672], [8.964, 0.142, 20.095], [3.75, 2.52, 23.372], [3.777, 2.903, 18.141], [3.792, 1.419, 19.657], [7.199, 10.485, 18.096], [2.201, 6.633, 15.463], [3.752, 3.99, 21.981], [7.252, 3.988, 21.99], [5.483, 4.029, 18.522], [2.008, 6.477, 23.755], [9.012, 1.116, 15.564], [0.249, 3.992, 21.994], [7.249, 2.516, 23.377], [1.715, 8.927, 13.67], [5.471, 7.868, 19.794], [8.999, 6.476, 23.762], [3.708, 6.759, 19.713], [0.268, 1.448, 19.631], [0.308, 7.953, 18.01], [5.369, 8.19, 16.321], [1.943, 7.887, 19.952], [2.003, 3.668, 23.802], [7.254, 1.263, 21.791], [5.438, 9.189, 18.233], [3.758, 6.518, 21.796], [0.242, 1.266, 21.796], [2.007, 2.645, 20.007], [5.502, 5.107, 22.278], [0.247, 9.238, 21.996], [7.252, 6.516, 21.799], [7.291, 7.984, 18.091], [3.748, 9.238, 21.99], [8.998, 3.667, 23.81], [8.955, 4.164, 18.211], [2.072, 4.018, 18.564], [3.751, 7.769, 23.383], [1.958, 9.331, 18.407], [0.249, 7.771, 23.39], [9.0, 5.108, 22.286], [1.99, 0.124, 20.081], [5.501, 1.224, 23.742], [7.25, 7.768, 23.386], [3.748, 1.263, 21.79], [9.001, 2.592, 19.454], [7.252, 9.235, 21.992], [5.501, 6.474, 23.756], [9.005, 9.274, 18.298], [0.248, 2.52, 23.38], [5.508, 0.1, 20.084], [5.501, 10.352, 22.273], [0.252, 6.519, 21.804], [8.998, 8.919, 23.814], [1.998, 10.355, 22.279], [5.497, 3.666, 23.803], [7.28, 6.71, 19.686], [2.071, 5.352, 20.127], [7.218, 5.309, 18.124], [8.961, 5.366, 20.1], [1.998, 1.228, 23.747], [8.998, 10.355, 22.28], [7.227, 1.364, 19.572], [2.003, 5.108, 22.28], [0.744, 2.62, 17.844], [8.996, 1.225, 23.753], [3.812, 5.438, 18.044], [5.57, 2.62, 19.929], [4.83, 1.123, 13.557], [3.764, 0.039, 18.166], [9.711, 4.631, 14.072], [9.252, 3.67, 16.323], [0.283, 5.194, 18.249], [8.329, 9.966, 14.599], [7.978, 3.646, 14.141], [0.062, 2.178, 15.976], [7.313, 7.674, 16.174], [6.569, 0.55, 14.733], [9.887, 6.534, 14.639], [6.939, 2.766, 17.711], [3.759, 6.96, 16.538], [3.801, 10.248, 14.687], [0.604, 9.658, 12.15], [0.406, 7.622, 16.002], [5.334, 8.813, 14.319], [1.291, 0.82, 14.645], [8.761, 7.348, 13.254], [1.79, 9.304, 16.276], [2.292, 6.955, 13.569], [7.367, 2.256, 15.635], [9.421, 9.212, 13.032], [3.576, 8.053, 18.127], [4.204, 5.109, 11.79], [5.581, 2.958, 14.365], [8.985, 8.861, 16.261]]}, "structure_after_r2SCAN": {"cell_angstrom": [10.5, 10.5, 29.0], "elements": "O Si O Si O O Si Si O Si O Si O O O O Si O O O O Si Si O O O Si O O O O O Si O O O O Si O O O O Si O O Si Si Si O O O Si O O Si O O O O O O Si Si O O O O O Si Si Si Si O O O O O Hf O Hf O Hf O O O O Hf O O O Hf O O O Hf Hf O O O O O Hf O O O Hf O O O O O Hf Hf Hf Hf Hf Hf O O Hf O O O O Hf Hf O Hf O O Hf O Hf O O O O Hf Hf Hf O O O O Sc O Mg O O Sc O Sc Mg O O O Mg O Mg Mg Mg O Sc O Sc Sc O O O O O", "tags": "110001111000001110101000011001101010100010010100000011001001111111111100121211121111221212211211111221221222122112122122212212122222111122121211111111111111111111111111111", "positions_angstrom": [[0.133, 0.083, 17.852], [6.716, 2.192, 11.014], [5.775, 4.204, 5.447], [0.482, 7.724, 6.09], [7.397, 4.171, 7.457], [2.792, 4.095, 9.955], [5.439, 10.084, 10.896], [2.143, 9.982, 14.652], [6.338, 3.487, 11.856], [7.151, 4.893, 6.01], [1.87, 5.605, 8.325], [2.647, 4.184, 8.336], [4.549, 8.046, 6.348], [10.038, 4.964, 7.322], [6.954, 2.569, 9.501], [7.578, 5.169, 9.924], [6.634, 6.462, 9.635], [0.224, 9.252, 5.546], [7.766, 7.618, 9.467], [6.677, 8.81, 7.461], [5.389, 1.257, 11.107], [1.114, 0.074, 5.998], [10.056, 5.0, 5.69], [2.691, 8.866, 8.251], [0.391, 0.531, 7.366], [2.879, 1.992, 12.811], [2.828, 5.468, 10.892], [0.072, 7.45, 7.666], [1.223, 1.496, 5.217], [10.135, 5.87, 9.795], [0.292, 1.409, 12.047], [8.544, 4.627, 5.186], [2.869, 8.494, 9.833], [0.797, 4.043, 5.21], [0.558, 3.219, 13.985], [3.434, 2.932, 5.501], [6.766, 9.962, 9.924], [5.918, 7.465, 6.979], [4.088, 4.281, 7.6], [10.306, 6.548, 5.208], [4.295, 7.365, 13.241], [8.363, 1.619, 7.552], [0.286, 5.98, 8.346], [9.583, 3.487, 10.683], [2.669, 10.062, 6.052], [6.404, 3.93, 13.41], [9.507, 0.617, 8.174], [7.537, 9.067, 8.806], [5.611, 6.534, 8.271], [2.092, 7.518, 6.038], [8.942, 9.605, 8.279], [4.738, 3.371, 6.404], [8.104, 1.533, 11.609], [9.875, 1.076, 9.689], [7.131, 2.637, 7.941], [1.788, 3.089, 7.464], [8.973, 5.545, 12.165], [5.706, 2.26, 7.174], [6.842, 6.506, 6.042], [6.144, 5.54, 13.424], [4.222, 9.375, 10.158], [9.589, 1.923, 11.02], [5.133, 6.288, 12.372], [5.938, 6.855, 11.07], [1.63, 5.75, 11.92], [3.217, 6.902, 10.149], [5.437, 9.792, 12.45], [1.602, 8.926, 10.659], [1.357, 2.031, 13.229], [9.048, 5.031, 10.659], [1.808, 2.898, 5.826], [3.081, 8.616, 6.686], [7.154, 8.205, 14.035], [1.936, 8.901, 23.462], [8.97, 7.881, 19.552], [5.436, 8.898, 23.458], [5.418, 5.333, 19.775], [0.171, 6.706, 19.343], [8.888, 0.133, 19.753], [3.687, 2.501, 23.024], [3.727, 2.903, 17.814], [3.739, 1.424, 19.318], [7.118, 10.535, 17.739], [2.049, 6.704, 15.156], [3.689, 3.971, 21.633], [7.188, 3.969, 21.642], [5.414, 4.044, 18.198], [1.945, 6.458, 23.407], [8.91, 1.143, 15.278], [0.186, 3.974, 21.646], [7.186, 2.496, 23.029], [1.625, 9.009, 13.458], [5.406, 7.855, 19.448], [8.936, 6.457, 23.414], [3.64, 6.756, 19.366], [0.226, 1.463, 19.306], [0.215, 7.98, 17.724], [5.339, 8.153, 16.061], [1.878, 7.879, 19.64], [1.94, 3.649, 23.454], [7.19, 1.244, 21.443], [5.385, 9.187, 17.901], [3.695, 6.499, 21.448], [0.179, 1.248, 21.448], [1.968, 2.654, 19.697], [5.439, 5.088, 21.93], [0.184, 9.219, 21.648], [7.189, 6.497, 21.452], [7.257, 8.024, 17.784], [3.685, 9.219, 21.642], [8.934, 3.648, 23.462], [8.866, 4.181, 17.928], [2.02, 4.017, 18.238], [3.688, 7.75, 23.035], [1.894, 9.331, 18.114], [0.186, 7.752, 23.042], [8.936, 5.089, 21.938], [1.931, 0.128, 19.753], [5.438, 1.205, 23.394], [7.187, 7.749, 23.038], [3.685, 1.244, 21.442], [8.958, 2.592, 19.148], [7.189, 9.216, 21.644], [5.438, 6.455, 23.408], [8.947, 9.298, 18.007], [0.185, 2.501, 23.032], [5.455, 0.092, 19.748], [5.437, 10.333, 21.925], [0.188, 6.5, 21.456], [8.934, 8.9, 23.466], [1.935, 10.336, 21.931], [5.434, 3.647, 23.455], [7.219, 6.729, 19.348], [2.027, 5.347, 19.789], [7.145, 5.356, 17.76], [8.881, 5.357, 19.757], [1.935, 1.209, 23.399], [8.935, 10.336, 21.932], [7.167, 1.371, 19.242], [1.94, 5.09, 21.932], [0.71, 2.616, 17.559], [8.933, 1.206, 23.405], [3.749, 5.44, 17.684], [5.503, 2.623, 19.599], [4.717, 1.176, 13.408], [3.707, 0.042, 17.845], [9.542, 4.617, 14.17], [9.278, 3.722, 16.064], [0.228, 5.192, 17.948], [8.244, 9.989, 14.324], [7.834, 3.598, 14.033], [-0.013, 2.142, 15.746], [7.355, 7.582, 15.873], [6.433, 0.538, 14.549], [9.448, 6.544, 14.695], [6.934, 2.802, 17.466], [3.676, 6.952, 16.2], [3.718, 10.289, 14.515], [0.506, 9.695, 11.951], [0.261, 7.685, 15.73], [5.297, 8.92, 14.193], [1.251, 0.884, 14.473], [8.63, 7.327, 13.078], [1.695, 9.318, 16.032], [2.264, 7.067, 13.291], [7.224, 2.173, 15.456], [9.353, 9.164, 12.804], [3.495, 8.056, 17.796], [4.125, 5.153, 11.845], [5.417, 2.991, 14.295], [8.932, 8.948, 15.97]]}, "run_times": ["melt and quench of 2 cells with the learned potential PET-MAD, 64 runs (171 atoms): 2,186 to 6,576 s each on 4 vCPUs (AMD EPYC, Intel Xeon).", "r²SCAN relaxation, 127 runs (171 atoms): 106 to 808 s each on 16 vCPUs (AMD EPYC, Intel Xeon).", "HSE06 single point, 4 runs (171 atoms): 643 to 748 s each on 16 vCPUs (AMD EPYC)."]}